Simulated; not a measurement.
{"property": "core-level binding energies and their shifts (XPS)", "surface": "Ru(0001), with a quarter layer of O in hcp hollows (2×2)", "species": "SiMe3(NC4H8) (trimethyl(pyrrolidino)silane), adsorbed whole. 1 of its H is bonded to 1 Ru of the surface.", "structure_from": "r²SCAN+rVV10 in our DFT code relaxed it, after a search with a learned potential. It's the lowest structure found in which the adsorbate stays whole, and its reactions, which may lead lower, weren't searched for. In that functional it lies at -1.44 eV from the clean slab and the free adsorbate.", "series": ["Core levels after adsorption of trimethylsilyl compounds, Me3SiX, on Ru(0001), with a quarter layer of O in hcp hollows (2×2), changing the group X", "Core levels after adsorption of SiMe3(NC4H8) on the metals, nitrides and oxides that meet in selective deposition, changing the surface", "Core levels after adsorption of SiMe3(NC4H8) on Ru(0001), changing how the surface is ended"], "slab": "The slab was cut from the bulk crystal, with 4 atomic layers. The lowest 2 are held at the bulk's places. Here its cell has 64 Ru, 4 O, Si, 7 C, 17 H and N in all, on 1.01 nm², which makes 0.99 of the added species per nm².", "definition": "A binding energy is the energy that takes one electron out of that atom's core shell, with the other electrons relaxed and the nuclei held, as in the main line of an X-ray photoelectron spectrum (XPS). It counts from the Fermi level. For a shift from a gas, the clean face's work function is added. A shift is this line less the other, so that a positive one is a higher binding energy. Its initial-state part is the change in the depth of the shell's Kohn–Sham level without a hole, and its final-state part is the rest, which is negative where the hole is better screened. Satellites, multiplets and vibrations are left out.", "method": "Plane-wave PAW DFT in VASP 6.6.1, in r²SCAN, RPBE and PBEsol, all on that one structure, with a cutoff of 450 eV, real-space projectors, Gaussian smearing of 0.15 eV, a shifted 3×3 mesh, and the Coulomb kernel cut off across the vacuum. The PAW files are Ru, O, Si_GW, C, H and N_GW. Each energy is the difference of two self-consistent total energies, with and without the hole (ΔSCF). The hole is spherical and has no spin, and the rest of the core is frozen. The runs have no spin. The electron goes to the Fermi level. Our own classical correction, for a charge and its mirror image with the calculated dipole, takes out the repulsion of the hole's periodic images. Charges are Bader's, from critic2, and count the hole's own. They're only a rough guide to a shift, since a hole makes its atom's basin swell, and the border between two atoms of one element moves easily. So a species' gain of Bader electrons overstates what the hole draws from the slab, most of all where its atom is bonded to the surface. A bond here is a distance within about 0.4 Å of the sum of two covalent radii.", "scale": "The calculation gives only differences, so each functional is made to match one measured line of each element, which no shift depends on: Si 2p3/2 at 107.1 eV in SiH4 gas (our estimate from the 107.3 eV that Ozaki et al., 2016 give for Si 2p, which we take for the doublet's centre); N 1s at 405.52 eV in NH3 gas (as given by Jana and Herbert, 2023); C 1s at 290.84 eV in CH4 gas (as given by Wang and Chong, 2025); Ru 3d5/2 at 280 eV from the Fermi level in ruthenium (as given by the X-Ray Data Booklet).", "known_errors": "Our lab check was on faces of metals, clean and with atoms or small molecules. r²SCAN missed 19 measured shifts of the substrate's own top atoms by 0.07 eV on average, or 20% of their mean size (RPBE by 0.06 eV and PBEsol by 0.06 eV), and by 0.1 at most, and had the right sign in 15 of the 15 of 0.2 eV or more. It missed 34 binding energies by 0.20 eV on average, or 0.05% (RPBE by 0.26 eV and PBEsol by 0.27 eV), and by 0.7 at most. In a change of those from one species or surface to another it missed by 0.29 eV, or 23% of the changes' mean size. That met our own marks. It had no case like this one, with such a species on this sort of substrate, so these values' errors may be larger. On the molecules by which we chose the PAW files, r²SCAN's shifts differed on average from those of all-electron PySCF, whose whole core relaxes, by 0.18 eV for Si (7%; 6 molecules; 0.11 eV in the final-state part alone), 0.04 eV for N (1%; 8 molecules; 0.02 eV in the final-state part alone), 0.05 eV for C (1%; 10 molecules; 0.03 eV in the final-state part alone) and 0.34 eV for Ru (5%; 3 molecules; 0.07 eV in the final-state part alone). In tests on Al, Cu or Ru, a line moved by 0.02 eV on average and 0.07 at most with the holes twice as far apart, at the same coverage (6 holes, in PBEsol); by 0.01 eV on average and 0.02 at most with a finer k-mesh (6 holes, in PBEsol); by 0.04 eV on average and 0.14 at most with a cutoff of 600 eV and exact projectors (6 holes, in r²SCAN). At the top of a tall species the holes' distance moved one by 0.11 eV. No thicker slab of a metal was tested. No shift of a surface species from a free molecule was checked against measurements, and such a one also has the error of the face's vacuum level. The lines are for this coverage, and include the field of the species in the other cells. In three PBEsol tests outside metals, a quarter of the coverage moved a line by 0.14 to 0.37 eV, or 14 to 27% of the species' change to the vacuum level. A line also depends on its structure: bonds 0.02 Å shorter moved one molecule's Hf 4f by 0.22 eV.", "substrate": {"about": "Its own lines are of a hole in a supercell of 96 atoms of the bulk crystal, at the slab's calculated lattice. The scales' crystals have lattices of their own, so even a pure metal's line can differ a little from the one that sets its scale.", "binding_energy_eV": {"Ru 3d5/2": {"r²SCAN": 279.99, "RPBE": 280.0, "PBEsol": 279.99}}, "clean_face's_work_function_eV": {"r²SCAN": 5.21, "RPBE": 5.02, "PBEsol": 5.3}, "work_function_with_the_species_in_r²SCAN_eV": 4.06}, "lines": [{"line": "Si 2p3/2", "atom": "Si1", "which_is": "Si in SiMe3(NC4H8), bonded to N and 3 C", "atoms_like_it_with_itself": 1, "bond_lengths_ang": {"N": [1.75], "C": [1.86, 1.87, 1.88]}, "height_over_the_clean_face's_outermost_heavy_atom_ang": 2.9, "doubt": "With a hole in every cell the work function is under 2 eV, so the species probably draws too many electrons. In one such test, putting the holes twice as far apart cut those by 30%, and the line by 0.11 eV.", "binding_energy_eV": {"r²SCAN": 100.52, "RPBE": 100.55, "PBEsol": 100.46}, "shifts": [{"from": "free SiMe3(NC4H8)'s Si bonded to N and 3 C", "eV": {"r²SCAN": 0.03, "RPBE": -0.06, "PBEsol": 0.06}, "initial-state_part_in_r²SCAN_eV": 1.59, "final-state_part_in_r²SCAN_eV": -1.56}], "in_r²SCAN": {"bader_charge_without_and_with_the_hole_e": [2.86, 2.15], "species'_gain_of_bader_electrons_with_the_hole": 0.38, "correction_for_the_hole's_images_already_included_eV": -0.2}}, {"line": "N 1s", "atom": "N2", "which_is": "N in SiMe3(NC4H8), bonded to 2 C and Si", "atoms_like_it_with_itself": 1, "bond_lengths_ang": {"C": [1.41, 1.48], "Si": [1.75]}, "height_over_the_clean_face's_outermost_heavy_atom_ang": 2.5, "binding_energy_eV": {"r²SCAN": 398.04, "RPBE": 398.09, "PBEsol": 398.16}, "shifts": [{"from": "free SiMe3(NC4H8)'s N bonded to 2 C and Si", "eV": {"r²SCAN": -0.08, "RPBE": -0.19, "PBEsol": -0.04}, "initial-state_part_in_r²SCAN_eV": 2.05, "final-state_part_in_r²SCAN_eV": -2.13}], "in_r²SCAN": {"bader_charge_without_and_with_the_hole_e": [-1.51, -1.34], "species'_gain_of_bader_electrons_with_the_hole": 0.41, "correction_for_the_hole's_images_already_included_eV": -0.13}}, {"line": "C 1s", "atom": "C3", "which_is": "C in SiMe3(NC4H8), bonded to 2 H, N and C", "atoms_like_it_with_itself": 1, "bond_lengths_ang": {"H": [1.09, 1.1], "N": [1.48], "C": [1.54]}, "height_over_the_clean_face's_outermost_heavy_atom_ang": 2.9, "doubt": "With a hole in every cell the work function is under 2 eV, so the species probably draws too many electrons. In one such test, putting the holes twice as far apart cut those by 30%, and the line by 0.11 eV.", "binding_energy_eV": {"r²SCAN": 285.46, "RPBE": 285.5, "PBEsol": 285.44}, "shifts": [{"from": "free SiMe3(NC4H8)'s C bonded to 2 H, N and C", "eV": {"r²SCAN": -0.34, "RPBE": -0.41, "PBEsol": -0.29}, "initial-state_part_in_r²SCAN_eV": 1.3, "final-state_part_in_r²SCAN_eV": -1.64}], "in_r²SCAN": {"bader_charge_without_and_with_the_hole_e": [0.34, -0.75], "species'_gain_of_bader_electrons_with_the_hole": 0.37, "correction_for_the_hole's_images_already_included_eV": -0.17}}, {"line": "C 1s", "atom": "C4", "which_is": "C in SiMe3(NC4H8), bonded to 2 H, N and C", "atoms_like_it_with_itself": 1, "bond_lengths_ang": {"H": [1.09, 1.2], "N": [1.41], "C": [1.52]}, "height_over_the_clean_face's_outermost_heavy_atom_ang": 1.9, "binding_energy_eV": {"r²SCAN": 285.12, "RPBE": 285.09, "PBEsol": 285.08}, "shifts": [{"from": "free SiMe3(NC4H8)'s C bonded to 2 H, N and C", "eV": {"r²SCAN": -0.7, "RPBE": -0.84, "PBEsol": -0.67}, "initial-state_part_in_r²SCAN_eV": 1.93, "final-state_part_in_r²SCAN_eV": -2.63}], "in_r²SCAN": {"bader_charge_without_and_with_the_hole_e": [0.42, -0.68], "species'_gain_of_bader_electrons_with_the_hole": 0.51, "correction_for_the_hole's_images_already_included_eV": -0.04}}, {"line": "C 1s", "atom": "C5", "which_is": "C in SiMe3(NC4H8), bonded to 3 H and Si", "atoms_like_it_with_itself": 3, "bond_lengths_ang": {"H": [1.09, 1.09, 1.09], "Si": [1.87]}, "height_over_the_clean_face's_outermost_heavy_atom_ang": 4.7, "doubt": "With a hole in every cell the work function is under 2 eV, so the species probably draws too many electrons. In one such test, putting the holes twice as far apart cut those by 30%, and the line by 0.11 eV. The hole draws much of an electron from the slab, although it lies over 4 Å above the surface. That state may be weak in a spectrum, whose main line would then lie higher.", "binding_energy_eV": {"r²SCAN": 284.71, "RPBE": 284.72, "PBEsol": 284.66}, "shifts": [{"from": "free SiMe3(NC4H8)'s C bonded to 3 H and Si", "eV": {"r²SCAN": 0.35, "RPBE": 0.2, "PBEsol": 0.34}, "initial-state_part_in_r²SCAN_eV": 1.34, "final-state_part_in_r²SCAN_eV": -0.99}], "in_r²SCAN": {"bader_charge_without_and_with_the_hole_e": [-0.7, -1.41], "species'_gain_of_bader_electrons_with_the_hole": 0.52, "range_of_the_like_atoms'_initial-state_shifts_from_this_one_eV": [-0.09, 0.02], "correction_for_the_hole's_images_already_included_eV": -0.27}}, {"line": "C 1s", "atom": "C6", "which_is": "C in SiMe3(NC4H8), bonded to 2 H and 2 C", "atoms_like_it_with_itself": 2, "bond_lengths_ang": {"H": [1.09, 1.1], "C": [1.53, 1.54]}, "height_over_the_clean_face's_outermost_heavy_atom_ang": 2.6, "binding_energy_eV": {"r²SCAN": 284.58, "RPBE": 284.66, "PBEsol": 284.59}, "shifts": [{"from": "free SiMe3(NC4H8)'s C bonded to 2 H and 2 C", "eV": {"r²SCAN": -0.61, "RPBE": -0.68, "PBEsol": -0.58}, "initial-state_part_in_r²SCAN_eV": 1.15, "final-state_part_in_r²SCAN_eV": -1.76}], "in_r²SCAN": {"bader_charge_without_and_with_the_hole_e": [0.01, -1.06], "species'_gain_of_bader_electrons_with_the_hole": 0.37, "correction_for_the_hole's_images_already_included_eV": -0.13}}, {"line": "Ru 3d5/2", "atom": "Ru7", "which_is": "surface Ru bonded to H and 9 Ru", "atoms_like_it_with_itself": 1, "bond_lengths_ang": {"H": [1.94], "Ru": "2.57 to 2.72"}, "height_over_the_clean_face's_outermost_heavy_atom_ang": -1.2, "binding_energy_eV": {"r²SCAN": 279.56, "RPBE": 279.58, "PBEsol": 279.6}, "shifts": [{"from": "the substrate's own line", "eV": {"r²SCAN": -0.44, "RPBE": -0.42, "PBEsol": -0.39}, "initial-state_part_in_r²SCAN_eV": -0.41, "final-state_part_in_r²SCAN_eV": -0.03}], "in_r²SCAN": {"bader_charge_without_and_with_the_hole_e": [0.0, -0.29], "correction_for_the_hole's_images_already_included_eV": 0.0}}], "agreement_of_the_functionals": {"shifts_whose_sign_they_agree_on": 5, "shifts_whose_sign_they_disagree_on": 0, "other_shifts_within_0.1_eV_of_zero_in_one_or_more": 2, "their_mean_span": "0.12 eV, or 34% of the shifts' mean size"}, "clean_face's_top_atoms'_binding_energies_in_r²SCAN_eV": ["Ru bonded to O and 9 Ru, 1.1 Å deep: 280.10", "Ru bonded to 9 Ru, 1.2 Å deep: 279.49", "Ru bonded to 12 Ru, 3.2 Å deep: 280.20"], "structure": {"about": "In Å, with z along the outward normal. The atoms with lines are numbered, and the rest of the species and the slab's nearest atoms follow.", "cell_ang": [[10.788, 0.0, 0.0], [-5.394, 9.343, 0.0], [0.0, 0.0, 23.0]], "atoms": ["Si1 0.00 0.00 0.00", "N2 1.47 -0.84 -0.45", "C3 2.80 -0.34 -0.05", "C4 1.61 -2.11 -1.05", "C5 0.14 0.41 1.82", "C6 3.77 -1.49 -0.34", "Ru7 2.05 -2.29 -4.13", "C -1.45 -1.13 -0.31", "H -1.42 -2.01 0.34", "H -2.38 -0.59 -0.12", "H -1.49 -1.48 -1.34", "H 0.36 -0.48 2.42", "H 0.91 1.15 2.02", "H -0.81 0.82 2.18", "C -0.22 1.64 -0.89", "H -1.01 2.23 -0.41", "H 0.69 2.23 -0.92", "H -0.54 1.45 -1.93", "C 2.86 -2.72 -0.45", "H 3.29 -3.51 -1.06", "H 2.61 -3.12 0.54", "H 4.54 -1.59 0.43", "H 4.28 -1.33 -1.29", "H 2.78 -0.08 1.02", "H 3.06 0.56 -0.61", "H 1.83 -2.00 -2.22", "H 0.70 -2.71 -1.04", "Ru -0.63 2.37 -4.14", "O 4.77 -3.87 -2.92", "O 2.07 0.81 -2.94", "Ru 0.69 -1.51 -6.16", "Ru 3.44 -1.52 -6.15", "O -0.63 -3.86 -2.92", "Ru 2.07 -3.89 -6.15", "Ru 0.63 -0.01 -4.08", "Ru -0.64 -2.22 -4.07", "Ru 0.79 -4.69 -4.06", "Ru 3.50 -0.01 -4.06", "Ru 3.34 -4.68 -4.06", "Ru 4.77 -2.22 -4.06", "Ru -1.91 -0.02 -4.07", "O -3.32 0.81 -2.92", "Ru 2.07 2.46 -4.07", "Ru 7.45 -2.30 -4.16", "Ru 6.03 -0.01 -4.05"]}, "run_times": ["the ground state of a slab in VASP, in PBEsol and then RPBE and then r²SCAN (94 atoms): 1,825 s on 16 vCPUs (Intel Xeon).", "a core hole of a slab in VASP, in PBEsol and then RPBE and then r²SCAN, 7 runs (94 atoms): 1,158 to 2,425 s each on 16 vCPUs (AMD EPYC, Intel Xeon)."]}